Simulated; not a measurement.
{"formula": "SrSeO4", "space_group": "P2_1/c", "property": "lattice thermal conductivity", "of": {"temperature_K": 600}, "method": {"name": "the phonons' Boltzmann equation with three-phonon, four-phonon and isotope scattering, and wave-like tunnelling between branches, on forces from r²SCAN", "program": "The DFT code, phono3py 4.13 and FourPhonon 1.3, with our own scripts for the force constants", "known_error": "In our tests near 300 K, some in PBEsol, crystals that were too anharmonic for this method or had imaginary modes came out at 0.3 to 4 times the measured value."}, "notes": ["An element's sites are numbered in the order in which the structure lists them.", "Wavevectors q are in the reciprocal axes of the conventional cell.", "The remaining notes are on the crystal's structure and ground state.", "The gap in r²SCAN is typically 20 to 30% too narrow, by our tests."], "caution": "Some of these results are doubtful; see the notes after them.", "values": {"conductivity_W_per_m_K": null}, "structure": {"cell": {"a": 6.871, "b": 7.355, "c": 8.665, "beta": 127.03}, "sites": [["Sr", "4e", 0.1787, 0.1567, 0.2795], ["Se", "4e", 0.3085, 0.665, 0.1935], ["O", "4e", 0.1165, 0.6621, 0.6148], ["O", "4e", 0.1913, 0.5047, 0.2469], ["O", "4e", 0.3287, 0.6099, 0.0194], ["O", "4e", 0.4108, 0.2152, 0.1241]], "relaxed_in": "r²SCAN", "starting_structure": "a measured one from the Crystallography Open Database"}, "ground_state": {"method": "r²SCAN", "program": "dft", "energy_above_hull_meV_per_atom": 0, "magnetic_order": "none"}, "notes_on_the_results": {"notes": ["The conductivity isn't settled, since at 600 K the calculated widths of its phonons are on average 8.6% of their frequencies, and we trust this perturbation theory only up to 8%. Without four-phonon scattering, whose calculated rates are unsure once they are so high, the mean width would be 4.3%. The fitted force constants give no imaginary phonon.", "The solution itself came to 0.97 W/(m K), as a mean over directions. That and the figures below may be far off, and count as no values. In our tests, crystals that were too anharmonic mostly came out at 0.4 to 0.9 times their measured conductivities, but CuI at 4 times. The force constants were fitted to the forces in 70 randomly displaced supercells, with Born charges found by perturbation theory with r²SCAN.", "By direction, the solution came to 1.06 W/(m K) along a, 0.95 along b and 0.98 along c, and its principal values are 0.88, 0.95 and 1.07. The lowest lies 10° from the normal to a and b.", "The heat capacity is 2.58 MJ/(m³ K). In displacements as large as classical thermal motion's, the cubic forces are 23% of the harmonic ones. The strongest bonds set that figure, which says little of a loosely held atom. Over all the modes, most of which carry little heat, the phonons' widths are on average 8.6% of their frequencies, and would be 4.3% without four-phonon scattering. Four-phonon collisions make 33% of the scattering of those that carry the heat.", "Half of the heat is carried by phonons below 48 cm⁻¹, and nine tenths below 402, in a spectrum that reaches 949 and whose widest gap runs from 479 to 834. Half is carried by free paths of over 3.4 nm, in modes that hold 0.82% of the heat capacity. Half is carried by phonons that are faster than 2.1 km/s, and half by those that live longer than 1.3 ps. These medians follow whichever modes still carry the heat, so more scattering can raise them.", "By frequency, in steps of 50 cm⁻¹ from zero, the shares of the heat are 53, 22, 8, 3, 0, 0, 1, 2, 5 and 3%, with 2% above 500. By branch, counted from the lowest at each wavevector, the first 6 carry 25, 20, 19, 3, 1 and 1%, and the other 66 together 29%.", "These are the 8 modes with the largest shares of the heat on this mesh of 245 wavevectors, each with its number of equivalent wavevectors, its frequency, speed and lifetime, and their joint share: branch 3 at q = (1/7, 0, 0), ×2, 40 cm⁻¹, 4.6 km/s, 3.8 ps, 3.2%; branch 3 at q = (1/7, 1/7, 0), ×4, 46 cm⁻¹, 4.0 km/s, 2.8 ps, 2.8%; branch 3 at q = (0, 1/7, 0), ×2, 33 cm⁻¹, 5.0 km/s, 3.8 ps, 2.7%; branch 3 at q = (1/7, 0, −1/5), ×2, 40 cm⁻¹, 4.7 km/s, 3.1 ps, 2.5%; branch 1 at q = (0, 1/7, 0), ×2, 14 cm⁻¹, 2.1 km/s, 18 ps, 2.4%; branch 2 at q = (0, 1/7, 0), ×2, 18 cm⁻¹, 2.7 km/s, 9.9 ps, 2.1%; branch 1 at q = (0, 1/7, 1/5), ×4, 24 cm⁻¹, 2.1 km/s, 7.3 ps, 2.0%; branch 1 at q = (1/7, 1/7, −1/5), ×4, 27 cm⁻¹, 2.8 km/s, 4.3 ps, 2.0%. The modes nearest Γ also stand for the longer waves that the mesh misses, so their shares, and those of the lowest frequencies, depend on the mesh. The four-phonon rates are sampled at random, so the lifetime and share of a mode that is scattered mostly that way can be far off.", "It would be 36% higher without four-phonon scattering, the same with one isotope of each element, and the same by relaxation times. Tunnelling between modes gives 49% of it, or 0.48 W/(m K), which is left out of the shares of the heat above. Our own correction for the longest sound waves, which phono3py's mesh samples poorly, gives 8% of the conductivity. In grains of 100 nm, whose walls scatter every phonon, it is 0.93 W/(m K), or 96% as much. Of the heat in those grains, tunnelling aside, half is carried below 51 cm⁻¹ and nine tenths below 408, and the lowest three branches carry 62%. With the bulk crystal's tunnelling, the conductivity within such a grain is 1.03 W/(m K) along a, 0.91 along b and 0.95 along c. Tunnelling isn't calculated again for the mean values without four-phonon scattering, with one isotope of each element and in grains, but is held at 0.48 W/(m K).", "By the fitted force constants, the lowest optical mode at Γ is 63 cm⁻¹, with 48% of its kinetic energy on Sr, 42% on O (15% on O4 and 14% on O2) and 10% on Se; and the lowest mode of the waves that double the cell, at q = (0, 0, 1/2), is 42 cm⁻¹, moving the atoms mostly along a, with 45% of its kinetic energy on Sr, 30% on O (11% on O2) and 25% on Se.", "At 600 K its phonons are strongly damped. Heat then also shifts their frequencies, which is left out, and can change the value by a third or more.", "A separate calculation of its harmonic spectrum, by frozen waves, found no imaginary mode at its own wavevectors."]}, "run_times": {"this_property": ["Drawing of randomly displaced supercells: 2 s on 4 vCPUs (Intel Xeon).", "r²SCAN single point, 74 runs: from 9 s (96 atoms, 2 k-points) to 45 s (120 atoms, 2×2×2 k-mesh) on 16 vCPUs (AMD EPYC), summing to 22 min.", "r²SCAN DFPT permittivity and Born charges with their ground state (24 atoms, 36 k-points, further k-points of its own for the field's response): 16 s on 16 vCPUs (AMD EPYC).", "phono3py and FourPhonon, phonon Boltzmann transport with three-phonon scattering and randomly sampled four-phonon processes, after a fit of force constants to given forces (24 atoms, 245 three-phonon q-points): 7.6 min on 16 vCPUs (AMD EPYC).", "Together these used 8.0 vCPU-hours."]}}